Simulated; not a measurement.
{"formula": "K4Cr3Cl10", "space_group": "I4/mmm", "property": "relaxed structure and formation energy", "method": {"name": "r²SCAN+U+rVV10 (U = 1 eV on Cr)", "program": "dft", "known_error": "On oxides and halides with a U in our tests, it missed measured formation enthalpies by 0.03 eV per atom and volumes by 2% on average. Its competing phases and elements may have used any of our builds. Put on one zero, their energies agreed within 0.13 meV per atom in nine of ten, but about one magnetic run in fifty ended in another state."}, "notes": ["A learned potential took the relaxation's first steps, and DFT finished it. No distortion of lower symmetry was looked for, except any that an order of spins or orbitals brings, so the crystal may be unstable against one.", "The hull is built from a list of measured and predicted phases of these elements, in the same method. Most of those were relaxed by a learned potential and then loosely by DFT, which in a few left the potential's cell as it was.", "The energies of the metals with a U, and of O₂, F₂ and Cl₂, each have a shift that is fitted to measured formation enthalpies.", "The states at the Fermi level are averaged over about 0.1 eV.", "A label such as K1 counts that element's sites, in the structure's order.", "The formation energy is relative to bcc K, Cr's fitted energy and Cl₂'s fitted energy.", "Our list of phases has no other structure of this formula, so none was compared.", "r²SCAN+U+rVV10 can choose the wrong magnetic order, or give one to a crystal that really has none."], "caution": "Some of these results are doubtful; see the notes after them.", "structure": {"cell": {"a": 4.923, "c": 34.893}, "sites": [["K", "4e", 0, 0, 0.2997], ["K", "4e", 0, 0, 0.431], ["Cr", "2a", 0, 0, 0], ["Cr", "4e", 0, 0, 0.142], ["Cl", "4c", 0, 0.5, 0], ["Cl", "4e", 0, 0, 0.0725], ["Cl", "4e", 0, 0, 0.2117], ["Cl", "8g", 0, 0.5, 0.1402]], "relaxed_in": "r²SCAN+U+rVV10 (U = 1 eV on Cr)", "before_relaxation": {"source": "a calculated one from the Alexandria database", "space_group": "I4/mmm", "cell": {"a": 4.986, "c": 35.306}, "sites": [["K", "4e", 0, 0, 0.2995], ["K", "4e", 0, 0, 0.4311], ["Cr", "2a", 0, 0, 0], ["Cr", "4e", 0, 0, 0.1411], ["Cl", "4c", 0, 0.5, 0], ["Cl", "4e", 0, 0, 0.0712], ["Cl", "4e", 0, 0, 0.2104], ["Cl", "8g", 0, 0.5, 0.1395]]}}, "values": {"formation_energy_eV_per_atom": -1.778, "energy_above_hull_meV_per_atom": 25, "band_gap_eV": 0.0, "states_at_fermi_level_per_eV_per_atom": 0.13, "unenhanced_sommerfeld_coefficient_mJ_per_K2_per_mol_of_atoms": 0.31, "density_g_per_cm3": 2.62, "volume_Å3_per_atom": 24.87, "magnetic_order": "ferromagnetic", "kind_of_order_is_decided_in_this_method": false, "net_moment_μB_per_formula_unit": 12.0, "dimensions_of_bonding": 3, "is_polar": false, "nearest_neighbours_Å": {"Cr–Cl": 2.43, "K–Cl": 3.07}, "neighbours": {"K1": "9 Cl (1 at 3.07, 4 at 3.24 and 4 at 3.50 Å)", "K2": "12 Cl (4 at 3.44, 4 at 3.48 and 4 at 3.50 Å) [KCl₁₂ cuboctahedron]", "Cr1": "6 Cl (4 at 2.46 and 2 at 2.53 Å) [CrCl₆ octahedron]", "Cr2": "6 Cl (2 at 2.43 and 4 at 2.46 Å) [CrCl₆ octahedron]", "Cl1, Cl2 and Cl4": "2 Cr at 2.43 to 2.53 Å (177 to 180° apart) and 4 K at 3.24 to 3.50 Å", "Cl3": "1 Cr at 2.43 Å and 5 K (1 at 3.07 and 4 at 3.50 Å)"}, "lowest_mixture_of_other_formulas": [{"formula": "KCrCl3", "space_group": "P2_1/c", "share_of_atoms": 0.882, "formation_energy_eV_per_atom": -1.746, "structure_is_from": "our own calculations"}, {"formula": "KCl", "space_group": "Fm-3m", "share_of_atoms": 0.118, "formation_energy_eV_per_atom": -2.232, "structure_is_from": "the Materials Project"}], "energy_above_that_mixture_meV_per_atom": 25}, "notes_on_the_results": {"notes": ["Through its 6 Cl, Cr1 shares corners with 6 Cr (Cr–Cl–Cr 180°). Through its 6 Cl, Cr2 shares corners with 5 Cr (Cr–Cl–Cr 177 to 180°). That count leaves out K.", "The relaxed crystal is itself among the listed phases, one from Alexandria.", "The magnetic order is undecided, since the lowest states are too close to rank with confidence.", "The Cr ions lie on a symmetry axis and, by a rough count from the net moment, may have their d level partly filled, and no run started from a Jahn–Teller distortion that alternates from ion to ion. So r²SCAN+U+rVV10 could have missed a gap that needs such a distortion, or an order of the orbitals or charges.", "Occupations of the d shells' natural orbitals, out of 1 for each spin, with U = 1 eV on Cr: Cr1, majority 0.99 × 3, 0.81, 0.56 and minority 0.12, 0.10, 0.04 × 3; Cr2, majority 0.99 × 3, 0.76, 0.49 and minority 0.14, 0.12, 0.05 × 2, 0.04.", "The electrons with a U may settle in several states, and this is the lowest that a search found in this cell.", "The crystal comes out as a metal with its U, which suits insulators: a U favours moments, and an order of charges or orbitals that would open a gap can be missed."]}, "run_times": {"relaxation_and_ground_state": ["The learned potential PET-OMat, first guess at the structure, which DFT may not use (17 atoms): 10 s on 4 vCPUs (AMD EPYC).", "r²SCAN+U+rVV10 single point, 7 runs (17 atoms, spin-polarised): from 18 s (25 k-points) to 39 s (49 k-points, light settings) on 4 vCPUs, summing to 2.7 min.", "r²SCAN+U+rVV10 single point, 10 runs (spin-polarised): from 17 s to 41 s (both of those: 34 atoms, 36 k-points, light settings) on 16 vCPUs, summing to 3.8 min.", "r²SCAN+U+rVV10 search for the lowest filling of the orbitals, 2 runs (17 atoms, 9 k-points, spin-polarised, light settings): 27 s to 3.8 min each on 4 vCPUs.", "r²SCAN+U+rVV10 relaxation (17 atoms, 128 k-points, spin-polarised, 6 steps): 26 s on 16 vCPUs (AMD EPYC).", "r²SCAN+U+rVV10 single point with band energies, 2 runs (17 atoms, 200 k-points, spin-polarised): 22 s (bands at 35 k-points) and 24 s (bands at 74 k-points) on 16 vCPUs (AMD EPYC).", "Together these used 1.8 vCPU-hours."]}}